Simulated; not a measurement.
{"step": "Al(CH3)2* + IrF6* → Al(CH3)2F* + IrF5*", "face": "IrAl(110)", "about": "Part of a network of reactions for the thermal atomic layer deposition of IrAl on itself. The slab was cut from the crystal at rev-vdW-DF2's lattice (a = 3.006 Å), and is 6.5 Å thick, with its lowest 50% of atoms held and Al and Ir outermost. In rev-vdW-DF2 it had the lowest surface energy, by only 1 to 3%, of 8 endings of 5 low-index faces that aren't polar, each in its smallest cell, at chemical potentials midway between those of the film's equilibria with its two neighbouring solids. In rev-vdW-DF2's tests of this slab with Cl, CO and an adatom, a finer k-mesh than the energies' moved an energy of adsorption by up to 0.04 eV (2.2%), a wider cell (where the site was the same) by 0.02 eV (1.0%), and more held layers by 0.08 eV (4.1%), where the percentages are of those energies' mean size.", "method": "Plane-wave PAW DFT in our DFT code. rev-vdW-DF2 made the structures and vibrations, from starts that learned potentials proposed, and r²SCAN+rVV10, optB88-vdW and RPBE are single points on those structures. optB88-vdW is close kin to rev-vdW-DF2, so their agreement shows little, and RPBE has no dispersion, so it binds large fragments too weakly. A star marks what is adsorbed. Each fragment is alone in its cell on a clean face, where a film that grows is crowded and rough. Energies are electronic, with no zero-point energy unless they say so. The slab is Al32Ir32, with its lowest 32 atoms held, in a cell of 1.02 nm² by 25 Å, with a dipole correction. Its k-mesh is 2×2 shifted for structures and 3×3 for energies, which are extrapolated from a Gaussian smearing of 0.2 eV. Each energy had a search for lower electronic states. rev-vdW-DF2's also tested for a magnet, and the other methods have spin only where it found one. Reactants and products are each at their lowest found, and apart, from runs that aren't among those timed here. For a metal complex that any cycle doses, a whole silane, H2, O2, O3 and N2O, that is only among the forms in which it lands from the gas.", "search": "The learned potential PET-MAD began 36 scans and 80 guesses with the bonds half made, and refined the lowest.", "known_errors": ["Against 9 binding energies of H, O and small molecules on Ru, Rh and Ir, derived from measurements, the mean absolute error was 0.33 eV (29% of the mean size) in rev-vdW-DF2, 0.49 (43%) in r²SCAN+rVV10, 0.33 (29%) in optB88-vdW and 0.29 (25%) in RPBE. In rev-vdW-DF2, all of them were too strong. RPBE's error is mostly that of NH₃ and two alkanes, which it binds too weakly or not at all. In rev-vdW-DF2, 7 differences between them of over 0.2 eV (0.61 on average) were 25% off, and 100% had the right sign. So rev-vdW-DF2 missed our pass mark (0.2 eV and 25%, with differences under 50% off and 85% right in sign). Trends between faces are barely tested. No measured case had a halogen, a precursor or a large ligand, or was on Mo or a compound.", "In all 26 whole reactions that were checked against tabulated enthalpies (of metal halides, carbonyls and RuO₄), all four methods put the way from the gaseous precursor to the film too far uphill, by a mean 1.6 to 1.9 eV a molecule (47% to 57% of the mean size). Their spread doesn't show this error, and how it's shared among the steps is unknown.", "A random 162 steps were searched again on PET-MAD alone, about three times as hard and from another seed. In rev-vdW-DF2 its top was over 0.1 eV lower (about 14% of a typical barrier) in 24, and that much higher in 11. Only 10 of the lower ones were converged saddles that lead to the products, and those were at most 0.5 eV lower.", "As a test of the program alone, VASP made r²SCAN+rVV10 single points on the same structures for 1099 steps of smaller fragments without spin. Its barriers differed from our DFT code's by a mean 0.004 eV (0.6% of their mean size), and by at most 0.03."], "outcome": "Its barrier is unknown, which doesn't show that the step is slow. The search with the potential found no path from these reactants to these products.", "reaction_energy_eV": {"rev-vdW-DF2": -3.12, "r²SCAN+rVV10": -3.02, "optB88-vdW": -3.07, "RPBE": -3.2, "range": "0.18 eV, 6% of their mean size (0.10 eV without RPBE)", "signs": "agree"}, "notes": ["IrF6* is taken as it lands from the gas, with no full bond from its Ir to the slab. A form with one may be much lower, and may be the one in which it lands on another face."], "doubts": ["Some of these results are doubtful; see the notes after them."], "notes_on_the_results": {"doubts": ["IrF6* moves an atom of the slab by 1.48 Å, so it doesn't simply lie on the face as that was cut."]}, "run_times": ["a search for a fragment's poses with the learned potential PET-MAD (121 atoms): 572 s on 16 vCPUs (Intel Xeon).", "a search for a step's saddles with the learned potential PET-MAD (128 atoms): 3,928 s on 16 vCPUs (AMD EPYC)."]}